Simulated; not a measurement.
{"material": "amorphous Si₉₃La₇ oxide", "family": "silicate glasses and oxynitrides", "design": {"base": "Si", "second": "La", "second_percent": 7, "third": null, "third_percent": 0, "fourth": null, "fourth_percent": 0, "nitrogen": 0}, "nominal_atomic_percent": {"La": 2.36, "O": 66.27, "Si": 31.37}, "method": "One cell of this glass, which learned potentials quenched from the melt and DFT then relaxed. One cell's values scatter about the glass's. Springs kept the hot anions from pairing. So fast a quench leaves more disorder than a real glass has, and the composition may really crystallise or unmix. VASP then calculated the cells in r²SCAN+rVV10 at one k-point, without spin. A cell counts as relaxed if no force is over 0.15 eV/Å. A learned potential proposes how the ions follow a strain or a field, and directions in which it slides are pinned. That can leave one cell's modulus a fifth too high. The moduli are Voigt's averages, an upper bound. Neighbours are counted within 1.32 times the cation's usual distance to its three nearest anions, and their means are over the cations. The mean bond length averages each kind of bond's median. The formation energy is from the elements' crystals and molecules, whose runs had their own cutoff and k-meshes, with no correction. ε∞ and the Born charges are plain r²SCAN's. The spectrum is VASP's r²SCAN+U, with a U of 3 eV on La's 4f shell, in Dudarev's form. It is of independent electrons on a 2×2×2 mesh, with the empty bands raised by HSE06's shift from r²SCAN+U's levels. Tauc's line is fitted where α is 30,000 to 200,000 per cm, and no gap is given where it ends well below the cells' lowest transitions. The index is at 633 nm, from ε∞ in a finite field, with that spectrum's dispersion.", "check_against_measurements": {"summary": "Against measurements on dense films and bulk glasses of oxides and oxynitrides, this method's mean error, and its root-mean-square error in a change, were: density 1% low and 5% (45 cases); Young's modulus 18% low and 21% (29 cases); index 1% high and 3% (34 cases); dielectric constant κ 3% low and 37% (76 cases); Tauc gap 13% low and 23% (31 cases, and 1 with no value). Over amorphous materials of all sorts, they were 1% high and 2% for 50 bond lengths, and 1% high and 13% for 53 coordination numbers. No formation energy or thermal conductivity was compared. Those cases had no U on La, so the Tauc gap and the index with it haven't been compared with measurements.", "properties": {"density": {"bar": "met", "least_change_taken_as_resolved": "12%"}, "Young's modulus": {"bar": "missed, with an error in a change of 21% (23% among films), against a bar of 11% and 64% for predicting no change", "least_change_taken_as_resolved": "26%"}, "refractive index": {"bar": "missed, with an error in a change of 4.1% among films, against a bar of 3.5% and 19% for predicting no change", "least_change_taken_as_resolved": "7%"}, "dielectric constant κ": {"bar": "missed, with an error in a change of 37% (45% among films), against a bar of 15% and 90% for predicting no change", "least_change_taken_as_resolved": "57%"}, "Tauc gap": {"bar": "missed, with an error in a change of 23%, against a bar of 9% and 39% for predicting no change", "least_change_taken_as_resolved": "26%"}, "mean bond length": {"bar": "missed, with an error in a change of 2.7% among films, against a bar of 2% and 22% for predicting no change", "least_change_taken_as_resolved": "4%"}, "mean coordination number": {"bar": "missed, with an error in a change of 13% (15% among films), against a bar of 10% and 69% for predicting no change", "least_change_taken_as_resolved": "17%"}}}, "atoms_in_the_cell": {"La": 4, "O": 66, "Si": 30}, "density_g_per_cm3": 2.848, "youngs_modulus_gpa": 58.902, "mean_coordination": 4.235, "mean_bond_length_angstrom": 1.763, "formation_energy_ev_per_atom": -3.072, "static_dielectric_constant": 8.161, "refractive_index": 1.557, "tauc_gap_ev": 6.753, "bulk_modulus_gpa": 29.669, "shear_modulus_gpa": 25.191, "electronic_dielectric_constant": 2.394, "hse06_gap_between_levels_at_gamma_ev": 5.956, "failures": [], "structure_from_the_learned_potential": {"cubic_cell_side_angstrom": 11.389, "positions_angstrom": {"La": [[3.745, 9.556, 4.73], [4.81, 9.7, 0.902], [0.088, 10.95, 6.028], [4.097, 10.806, 8.58]], "O": [[0.493, 10.876, 1.876], [1.826, 3.786, 0.423], [0.473, 5.212, 7.49], [3.155, 9.034, 7.021], [2.43, 3.505, 8.049], [4.332, 2.34, 9.391], [3.178, 4.726, 3.737], [3.949, 5.185, 1.237], [0.317, 9.52, 8.652], [1.31, 7.348, 6.104], [7.631, 3.164, 7.461], [8.379, 1.459, 5.727], [1.813, 7.398, 8.661], [7.472, 7.525, 10.035], [11.004, 5.125, 11.357], [5.767, 1.588, 6.452], [8.532, 7.352, 6.054], [10.675, 7.337, 7.756], [5.914, 6.926, 8.037], [0.404, 0.585, 8.746], [9.789, 9.711, 6.574], [8.101, 3.749, 9.928], [3.495, 4.821, 10.065], [4.333, 2.81, 2.322], [3.801, 2.939, 5.565], [10.938, 2.911, 1.409], [6.002, 2.969, 11.348], [8.359, 3.178, 1.045], [8.537, 7.242, 1.057], [5.424, 9.154, 9.432], [1.709, 10.636, 4.184], [6.829, 1.491, 9.355], [2.915, 0.451, 1.981], [6.816, 3.416, 4.937], [9.39, 1.703, 8.841], [2.856, 9.342, 2.256], [8.064, 5.583, 4.2], [11.017, 10.67, 10.885], [5.662, 9.726, 3.155], [7.722, 9.427, 5.019], [11.21, 7.567, 10.375], [3.6, 6.415, 6.879], [11.132, 7.279, 1.543], [4.298, 0.876, 4.13], [4.939, 4.463, 7.913], [2.137, 2.32, 3.641], [0.014, 2.801, 10.171], [7.445, 0.211, 3.68], [0.011, 2.659, 7.458], [3.321, 0.462, 6.567], [5.818, 5.728, 5.689], [10.151, 0.087, 4.394], [9.578, 0.72, 1.142], [5.549, 10.543, 5.57], [1.892, 6.398, 0.174], [6.98, 5.396, 0.233], [2.297, 10.603, 10.042], [5.741, 4.964, 3.144], [9.686, 9.517, 1.553], [10.526, 6.03, 5.295], [7.487, 9.011, 7.764], [9.133, 2.198, 3.281], [5.064, 0.35, 10.914], [5.931, 7.814, 0.762], [9.491, 7.679, 3.509], [1.361, 3.879, 5.571]], "Si": [[10.525, 10.793, 1.035], [2.529, 7.574, 7.212], [0.276, 6.593, 0.189], [9.486, 2.244, 1.719], [0.742, 10.685, 9.717], [3.808, 3.789, 8.854], [7.132, 2.398, 6.133], [1.123, 3.797, 7.161], [4.326, 4.428, 2.598], [5.554, 1.757, 10.364], [7.185, 7.021, 0.18], [8.396, 8.938, 6.412], [8.806, 0.922, 4.242], [1.907, 10.616, 2.562], [9.683, 7.939, 1.924], [4.326, 1.377, 5.721], [5.118, 5.886, 7.139], [9.128, 6.677, 4.727], [0.277, 7.926, 8.888], [6.574, 8.185, 8.842], [10.971, 1.97, 8.869], [6.6, 10.357, 4.337], [2.599, 3.511, 4.644], [6.614, 4.948, 4.51], [7.365, 3.873, 11.373], [7.993, 2.522, 8.891], [3.436, 1.616, 2.948], [0.232, 3.638, 0.152], [11.387, 6.466, 6.581], [2.807, 5.058, 0.115]]}}, "structure_relaxed_by_dft": {"cubic_cell_side_angstrom": 11.269, "positions_angstrom": {"La": [[3.723, 8.814, 4.459], [4.539, 9.545, 0.562], [0.203, 10.763, 5.976], [4.235, 10.71, 8.125]], "O": [[0.47, 10.829, 2.065], [1.843, 3.77, 0.375], [0.359, 5.079, 7.467], [2.902, 9.068, 6.857], [2.393, 3.464, 7.887], [4.308, 2.344, 9.25], [3.064, 4.751, 3.516], [3.992, 5.176, 1.093], [0.348, 9.446, 8.597], [1.244, 7.202, 6.058], [7.573, 3.141, 7.431], [8.284, 1.387, 5.752], [1.768, 7.295, 8.607], [7.45, 7.512, 10.0], [10.877, 5.097, 11.265], [5.664, 1.556, 6.41], [8.347, 7.312, 6.032], [10.505, 7.244, 7.748], [5.97, 6.816, 7.964], [0.612, 0.6, 8.714], [9.727, 9.58, 6.585], [8.146, 3.615, 9.897], [3.439, 4.853, 9.839], [4.249, 2.775, 2.171], [3.801, 3.112, 5.404], [10.857, 2.878, 1.414], [5.967, 2.92, 11.222], [8.264, 3.195, 1.17], [8.425, 7.149, 1.163], [5.274, 8.98, 9.356], [1.884, 10.318, 4.211], [6.784, 1.417, 9.241], [2.956, 0.34, 1.988], [6.761, 3.389, 4.918], [9.353, 1.564, 8.732], [2.712, 9.088, 2.113], [7.969, 5.571, 4.092], [11.166, 10.602, 10.874], [5.5, 9.54, 3.164], [7.553, 9.456, 5.095], [11.046, 7.559, 10.35], [3.64, 6.557, 6.752], [11.031, 7.2, 1.636], [4.35, 0.98, 4.104], [4.874, 4.436, 7.719], [2.121, 2.275, 3.577], [0.012, 2.819, 10.018], [7.212, 0.244, 3.743], [0.02, 2.519, 7.284], [3.131, 0.778, 6.555], [5.743, 5.75, 5.543], [10.007, 11.224, 4.393], [9.486, 0.73, 1.092], [5.197, 10.223, 5.575], [1.881, 6.39, 0.169], [6.913, 5.342, 0.202], [2.506, 10.362, 9.885], [5.679, 4.876, 3.057], [9.607, 9.435, 1.488], [10.337, 5.95, 5.279], [7.38, 9.021, 7.772], [9.069, 2.098, 3.319], [5.004, 0.33, 10.766], [5.814, 7.731, 0.774], [9.386, 7.729, 3.565], [1.309, 3.928, 5.438]], "Si": [[10.484, 10.718, 1.067], [2.436, 7.563, 7.154], [0.264, 6.558, 0.25], [9.404, 2.221, 1.76], [0.944, 10.558, 9.647], [3.762, 3.765, 8.683], [7.056, 2.364, 6.113], [1.071, 3.721, 7.022], [4.277, 4.384, 2.451], [5.501, 1.73, 10.228], [7.102, 6.962, 0.239], [8.293, 8.904, 6.418], [8.672, 0.82, 4.264], [1.923, 10.42, 2.583], [9.584, 7.893, 1.968], [4.207, 1.528, 5.648], [5.103, 5.878, 7.024], [8.982, 6.66, 4.71], [0.235, 7.862, 8.853], [6.519, 8.1, 8.808], [10.926, 1.898, 8.754], [6.346, 10.252, 4.373], [2.536, 3.561, 4.49], [6.547, 4.894, 4.417], [7.328, 3.82, 0.022], [7.983, 2.429, 8.821], [3.441, 1.574, 2.896], [0.24, 3.612, 0.142], [11.191, 6.354, 6.573], [2.795, 5.054, 0.032]]}}, "run_times": ["melt and quench on the learned potential PET-MAD-S 1.6, 6 runs (98 to 101 atoms): 2,945 to 5,083 s each on 4 vCPUs (AMD EPYC, Intel Xeon).", "r²SCAN+rVV10 relaxation in VASP, 6 runs (98 to 101 atoms): 247 to 1,398 s each on 16 vCPUs (AMD EPYC, Intel Xeon).", "r²SCAN response to a field in VASP, 4 runs (98 to 101 atoms): 908 to 2,475 s each on 16 vCPUs (AMD EPYC, Intel Xeon).", "r²SCAN+rVV10 force constants in VASP, 4 runs (98 to 101 atoms): 487 to 1,008 s each on 16 vCPUs (AMD EPYC, Intel Xeon).", "r²SCAN+rVV10 elastic constants in VASP, 6 runs (98 to 101 atoms): 761 to 1,319 s each on 16 vCPUs (AMD EPYC, Intel Xeon).", "HSE06 levels in VASP, 4 runs (98 to 101 atoms): 157 to 538 s each on 16 vCPUs (AMD EPYC, Intel Xeon).", "r²SCAN+U levels in VASP, 4 runs (98 to 101 atoms): 127 to 235 s each on 4 vCPUs (AMD EPYC).", "r²SCAN+U optical spectrum in VASP, 4 runs (98 to 101 atoms): 412 to 679 s each on 16 vCPUs (AMD EPYC, Intel Xeon)."]}